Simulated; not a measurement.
{"formula": "LiNiF4", "space_group": "C2/m", "property": "band gap", "method": {"name": "HSE06, without phonons or spin–orbit coupling", "program": "dft", "known_error": "In our tests on 44 magnetic insulators of 3d metals, HSE06 missed the measured gap, mostly an edge of absorption, by 0.7 eV on average, and was usually too wide."}, "notes": ["Whether the gap is direct is judged in the zone of the magnetic cell, which is twice as large as the crystal's primitive cell and folds its bands.", "Excitations within a partly filled d shell can absorb light far below this gap.", "The remaining notes are on the crystal's structure and ground state.", "r²SCAN+U can choose the wrong magnetic order, or give one to a crystal that really has none."], "values": {"band_gap_eV": 3.37, "gap_type": "indirect", "least_direct_gap_eV": 3.52, "sizes_of_the_largest_moments_within_atomic_spheres_μB": {"Ni": 0.88}}, "structure": {"cell": {"a": 6.612, "b": 6.144, "c": 2.981, "beta": 92.84}, "sites": [["Li", "2a", 0, 0, 0], ["Ni", "2d", 0, 0.5, 0.5], ["F", "4h", 0, 0.2098, 0.5], ["F", "4i", 0.3124, 0, 0.0219]], "relaxed_in": "r²SCAN+U (U = 2.4 eV on Ni)", "starting_structure": "a calculated one, made by putting other elements into a structure from the Materials Project or the Crystallography Open Database and relaxing it with the learned potential PET-OMat"}, "ground_state": {"method": "r²SCAN+U", "program": "dft", "energy_above_hull_meV_per_atom": 8, "band_gap_eV": 1.52, "magnetic_order": "antiferromagnetic"}, "run_times": {"this_property": ["HSE06 single point with band energies (12 atoms, 60 k-points, bands at 5 k-points, spin-polarised): 15 s on 16 vCPUs (AMD EPYC)."]}}